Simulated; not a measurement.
{"formula": "BaMgSn3", "space_group": "I4mm", "property": "electric field gradients and quadrupole couplings", "method": {"name": "r²SCAN", "program": "dft", "known_error": "In our tests on 74 crystals, 83 quadrupole couplings of various elements lay typically 10% from the measured ones, and within 25% four times in five, though small ones can be far off."}, "notes": ["The gradients are for atoms at rest. Vzz is the tensor's principal value of largest size. A coupling is the size of eQVzz/h, for the isotope's tabulated quadrupole moment Q (Stone, IAEA, INDC(NDS)-0833, 2021). A site's number counts its element's sites in the structure's order.", "Spin–orbit coupling is left out, which can move the gradients at and beside Sn. In our tests it moved some heavy elements' by next to nothing, and Bi's in Bi₂Se₃ by over half.", "The remaining notes are on the crystal's structure and ground state.", "r²SCAN puts grey tin, the reference for Sn, about 0.1 eV per atom too far below white tin, the metal (against the real difference in Mehl et al., arXiv:2010.07168). So a metal's formation energy can be about 0.1 eV too high for each Sn atom, as our fit to measured intermetallics also finds, with a wide scatter. That changes its energy above the hull only where elemental Sn is a competing phase."], "caution": "Some of these results are doubtful; see the notes after them.", "values": {"sites": {"Ba": {"Vzz_1e21_V_per_m2": -1.58, "asymmetry": 0.0, "isotope": "137Ba", "quadrupole_coupling_size_MHz": 9.02, "highest_NQR_line_MHz": 4.51}, "Mg": {"Vzz_1e21_V_per_m2": -0.29, "asymmetry": 0.0, "Vzz_axis": "along c (towards a neighbouring Sn)", "isotope": "25Mg", "quadrupole_coupling_size_MHz": 1.4, "highest_NQR_line_MHz": 0.421}, "Sn1": {"Vzz_1e21_V_per_m2": -16.1, "asymmetry": 0.0}, "Sn2": {"Vzz_1e21_V_per_m2": 17.6, "asymmetry": 0.74}}}, "structure": {"cell": {"a": 5.269, "c": 11.202}, "sites": [["Ba", "2a", 0, 0, 0], ["Mg", "2a", 0, 0, 0.3626], ["Sn", "2a", 0, 0, 0.6163], ["Sn", "4b", 0, 0.5, 0.2465]], "relaxed_in": "r²SCAN", "starting_structure": "a calculated one from the Alexandria database"}, "ground_state": {"method": "r²SCAN", "program": "dft", "energy_above_hull_meV_per_atom": 73, "magnetic_order": "none"}, "notes_on_the_results": {"notes": ["At Ba, Sn1 and Sn2, a coarser mesh of k-points may change the gradient by up to a quarter, or by 0.04 × 10²¹ V/m² where it is small.", "The remaining notes are on the crystal's structure and ground state.", "Another structure of this formula, one from Alexandria in space group C2, lies 12 meV per atom below the crystal."]}, "run_times": {"this_property": ["r²SCAN single point with electric field gradients (5 atoms, 3,200 k-points): 8 s on 16 vCPUs (AMD EPYC).", "r²SCAN single point with electric field gradients (5 atoms, 1,152 k-points): 27 s on 4 vCPUs (Intel Xeon).", "Together these used 3.9 vCPU-minutes."]}}